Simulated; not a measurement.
{"material": "amorphous Al₇₆Mg₂₄ oxide", "family": "amorphous high-κ oxides", "design": {"base": "Al", "second": "Mg", "second_percent": 24, "third": null, "third_percent": 0, "fourth": null, "fourth_percent": 0, "nitrogen": 0}, "nominal_atomic_percent": {"Al": 31.93, "Mg": 10.08, "O": 57.98}, "method": "One cell of this glass, which learned potentials quenched from the melt and DFT then relaxed. One cell's values scatter about the glass's. Springs kept the hot anions from pairing. So fast a quench leaves more disorder than a real glass has, and the composition may really crystallise or unmix. VASP then calculated the cells in r²SCAN+rVV10 at one k-point, without spin. A cell counts as relaxed if no force is over 0.15 eV/Å. A learned potential proposes how the ions follow a strain or a field, and directions in which it slides are pinned. That can leave one cell's modulus a fifth too high. The moduli are Voigt's averages, an upper bound. Neighbours are counted within 1.32 times the cation's usual distance to its three nearest anions, and their means are over the cations. The mean bond length averages each kind of bond's median. The formation energy is from the elements' crystals and molecules, whose runs had their own cutoff and k-meshes, with no correction. The electrons' responses are plain r²SCAN's. The spectrum is of independent electrons on a finer mesh, with the empty bands raised by HSE06's shift. Tauc's line is fitted where α is 30,000 to 200,000 per cm, and no gap is given where it ends well below the cells' lowest transitions. The index is at 633 nm, from ε∞ in a finite field, with that spectrum's dispersion.", "check_against_measurements": {"summary": "Against measurements on dense films and bulk glasses of oxides and oxynitrides, this method's mean error, and its root-mean-square error in a change, were: density 1% low and 5% (45 cases); Young's modulus 18% low and 21% (29 cases); index 1% high and 3% (34 cases); dielectric constant κ 3% low and 37% (76 cases); Tauc gap 13% low and 23% (31 cases, and 1 with no value). Over amorphous materials of all sorts, they were 1% high and 2% for 50 bond lengths, and 1% high and 13% for 53 coordination numbers. No formation energy or thermal conductivity was compared.", "properties": {"density": {"bar": "met", "least_change_taken_as_resolved": "12%"}, "Young's modulus": {"bar": "missed, with an error in a change of 21% (23% among films), against a bar of 11% and 64% for predicting no change", "least_change_taken_as_resolved": "26%"}, "refractive index": {"bar": "missed, with an error in a change of 4.1% among films, against a bar of 3.5% and 19% for predicting no change", "least_change_taken_as_resolved": "7%"}, "dielectric constant κ": {"bar": "missed, with an error in a change of 37% (45% among films), against a bar of 15% and 90% for predicting no change", "least_change_taken_as_resolved": "57%"}, "Tauc gap": {"bar": "missed, with an error in a change of 23%, against a bar of 9% and 39% for predicting no change", "least_change_taken_as_resolved": "26%"}, "mean bond length": {"bar": "missed, with an error in a change of 2.7% among films, against a bar of 2% and 22% for predicting no change", "least_change_taken_as_resolved": "4%"}, "mean coordination number": {"bar": "missed, with an error in a change of 13% (15% among films), against a bar of 10% and 69% for predicting no change", "least_change_taken_as_resolved": "17%"}}}, "atoms_in_the_cell": {"Al": 32, "Mg": 10, "O": 58}, "density_g_per_cm3": 3.118, "youngs_modulus_gpa": 158.159, "mean_coordination": 4.595, "mean_bond_length_angstrom": 1.859, "formation_energy_ev_per_atom": -3.181, "static_dielectric_constant": 8.507, "refractive_index": 1.671, "tauc_gap_ev": 5.223, "bulk_modulus_gpa": 126.84, "shear_modulus_gpa": 61.199, "electronic_dielectric_constant": 2.749, "hse06_gap_between_levels_at_gamma_ev": 5.267, "failures": [], "structure_from_the_learned_potential": {"cubic_cell_side_angstrom": 10.266, "positions_angstrom": {"Al": [[3.728, 9.334, 2.134], [0.921, 8.941, 6.666], [5.877, 5.418, 1.92], [6.842, 5.701, 6.968], [3.551, 4.137, 0.188], [6.259, 3.333, 5.591], [7.412, 2.855, 2.916], [2.872, 7.319, 4.554], [3.18, 3.587, 7.859], [7.902, 8.783, 6.093], [8.687, 0.345, 4.207], [3.773, 1.957, 5.779], [2.062, 0.712, 8.353], [5.863, 3.131, 8.312], [0.068, 7.979, 0.83], [9.175, 4.296, 5.244], [10.26, 1.413, 6.522], [6.719, 10.17, 1.859], [2.697, 8.354, 9.385], [5.03, 6.401, 9.255], [2.254, 6.331, 7.342], [9.895, 0.743, 1.53], [8.102, 4.273, 0.309], [4.513, 0.231, 9.585], [7.108, 0.869, 7.215], [0.84, 5.482, 9.795], [8.077, 7.694, 2.999], [2.417, 1.704, 1.189], [5.472, 6.277, 4.405], [0.177, 3.658, 2.05], [7.169, 1.215, 9.838], [7.478, 7.512, 0.111]], "Mg": [[4.521, 9.065, 6.533], [1.931, 0.771, 4.13], [5.55, 0.344, 4.406], [2.75, 6.213, 2.073], [4.218, 3.377, 3.246], [1.677, 4.152, 5.069], [9.409, 6.583, 6.986], [9.68, 9.618, 8.968], [0.266, 5.983, 3.431], [9.114, 3.454, 8.052]], "O": [[4.509, 7.485, 5.216], [6.064, 3.656, 2.152], [7.218, 5.774, 0.698], [10.182, 3.151, 6.269], [3.807, 0.23, 5.343], [2.785, 0.529, 2.399], [0.703, 2.151, 1.279], [4.505, 5.467, 3.145], [0.714, 6.258, 8.124], [6.071, 7.751, 9.43], [9.11, 7.748, 9.815], [0.276, 1.217, 8.248], [7.762, 3.451, 4.528], [8.38, 4.885, 6.976], [7.311, 3.025, 9.566], [1.587, 7.22, 0.211], [2.09, 5.856, 4.024], [2.895, 1.152, 9.874], [7.454, 8.563, 1.575], [8.196, 8.884, 4.315], [3.498, 6.972, 8.473], [10.104, 0.636, 3.287], [3.751, 9.041, 0.386], [8.216, 0.861, 0.993], [7.159, 2.646, 7.008], [0.115, 3.966, 3.772], [2.857, 8.056, 2.956], [6.409, 9.86, 6.182], [5.739, 1.217, 8.471], [2.217, 4.403, 9.327], [2.71, 2.626, 4.503], [0.985, 5.112, 1.43], [2.614, 2.002, 7.248], [4.386, 3.32, 9.227], [9.5, 8.591, 6.893], [3.202, 3.221, 1.595], [5.325, 9.573, 2.817], [5.9, 5.151, 8.325], [2.669, 4.81, 6.665], [7.264, 7.306, 6.652], [3.691, 9.686, 8.212], [2.022, 7.693, 6.104], [7.295, 1.027, 3.297], [9.688, 7.352, 2.36], [8.021, 0.279, 8.592], [4.443, 5.655, 0.582], [1.036, 0.176, 5.788], [8.67, 3.519, 1.814], [9.57, 4.528, 9.667], [5.298, 2.299, 4.544], [8.662, 0.742, 5.931], [5.984, 5.092, 5.561], [6.788, 6.505, 3.23], [9.592, 6.025, 5.094], [0.29, 9.697, 0.634], [5.782, 0.597, 0.54], [4.747, 3.147, 6.789], [1.366, 9.189, 8.398]]}}, "structure_relaxed_by_dft": {"cubic_cell_side_angstrom": 10.271, "positions_angstrom": {"Al": [[3.724, 9.338, 2.133], [0.925, 8.939, 6.67], [5.879, 5.419, 1.925], [6.848, 5.703, 6.974], [3.558, 4.138, 0.187], [6.262, 3.331, 5.591], [7.414, 2.855, 2.913], [2.874, 7.32, 4.556], [3.188, 3.591, 7.859], [7.905, 8.786, 6.097], [8.686, 0.348, 4.215], [3.772, 1.961, 5.777], [2.069, 0.712, 8.349], [5.868, 3.126, 8.317], [0.077, 7.987, 0.832], [9.172, 4.298, 5.249], [10.265, 1.413, 6.524], [6.726, 10.174, 1.86], [2.702, 8.358, 9.388], [5.033, 6.407, 9.257], [2.257, 6.331, 7.342], [9.897, 0.746, 1.53], [8.106, 4.277, 0.307], [4.513, 0.233, 9.591], [7.114, 0.868, 7.22], [0.842, 5.491, 9.794], [8.084, 7.699, 3.005], [2.408, 1.702, 1.187], [5.482, 6.281, 4.414], [0.174, 3.664, 2.051], [7.17, 1.216, 9.845], [7.484, 7.516, 0.115]], "Mg": [[4.527, 9.077, 6.538], [1.937, 0.767, 4.135], [5.548, 0.345, 4.405], [2.741, 6.207, 2.083], [4.226, 3.373, 3.238], [1.679, 4.156, 5.062], [9.411, 6.586, 6.993], [9.685, 9.62, 8.97], [0.258, 5.988, 3.441], [9.129, 3.454, 8.057]], "O": [[4.51, 7.486, 5.225], [6.062, 3.657, 2.157], [7.224, 5.779, 0.708], [10.185, 3.15, 6.268], [3.81, 0.23, 5.346], [2.778, 0.527, 2.398], [0.698, 2.156, 1.283], [4.508, 5.475, 3.15], [0.716, 6.263, 8.121], [6.078, 7.755, 9.437], [9.12, 7.745, 9.823], [0.28, 1.21, 8.249], [7.766, 3.45, 4.528], [8.386, 4.883, 6.982], [7.313, 3.027, 9.573], [1.591, 7.228, 0.204], [2.085, 5.859, 4.028], [2.893, 1.156, 9.877], [7.457, 8.564, 1.58], [8.195, 8.893, 4.319], [3.501, 6.973, 8.474], [10.102, 0.637, 3.288], [3.75, 9.049, 0.385], [8.214, 0.856, 0.997], [7.157, 2.646, 7.01], [0.111, 3.969, 3.775], [2.863, 8.056, 2.958], [6.414, 9.864, 6.182], [5.743, 1.214, 8.48], [2.225, 4.414, 9.327], [2.712, 2.629, 4.499], [0.986, 5.116, 1.429], [2.613, 2.007, 7.246], [4.39, 3.323, 9.228], [9.505, 8.595, 6.895], [3.207, 3.215, 1.591], [5.323, 9.586, 2.812], [5.906, 5.151, 8.331], [2.669, 4.809, 6.663], [7.265, 7.31, 6.662], [3.691, 9.695, 8.214], [2.024, 7.691, 6.105], [7.292, 1.029, 3.304], [9.697, 7.366, 2.365], [8.027, 0.28, 8.601], [4.454, 5.657, 0.581], [1.036, 0.174, 5.792], [8.673, 3.52, 1.812], [9.573, 4.538, 9.667], [5.298, 2.298, 4.544], [8.664, 0.744, 5.939], [5.995, 5.091, 5.566], [6.792, 6.511, 3.232], [9.579, 6.031, 5.095], [0.287, 9.706, 0.629], [5.78, 0.601, 0.544], [4.751, 3.142, 6.788], [1.37, 9.191, 8.397]]}}, "run_times": ["melt and quench on the learned potential PET-MAD-S 1.6 (with VASP's single points, to correct its pressure), 6 runs (100 atoms): 4,317 to 8,632 s each on 4 vCPUs (AMD EPYC).", "r²SCAN+rVV10 relaxation in VASP, 6 runs (100 atoms): 164 to 1,147 s each on 16 vCPUs (AMD EPYC, Intel Xeon).", "r²SCAN response to a field in VASP, 4 runs (100 atoms): 485 to 957 s each on 16 vCPUs (AMD EPYC, Intel Xeon).", "r²SCAN+rVV10 force constants in VASP, 4 runs (100 atoms): 424 to 649 s each on 16 vCPUs (AMD EPYC).", "r²SCAN+rVV10 elastic constants in VASP, with no result: 696 s on 16 vCPUs (Intel Xeon).", "HSE06 levels in VASP, 4 runs (100 atoms): 106 to 135 s each on 16 vCPUs (AMD EPYC).", "r²SCAN optical spectrum in VASP, 4 runs (100 atoms): 302 to 706 s each on 16 vCPUs (AMD EPYC, Intel Xeon).", "r²SCAN+rVV10 elastic constants in VASP, 5 runs (100 atoms): 629 to 870 s each on 16 vCPUs (AMD EPYC, Intel Xeon)."]}